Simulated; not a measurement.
{"formula": "InTe2Se", "space_group": "P2_1/m", "property": "surface energy and work function", "of": {"face": "(0 0 1)", "termination": "Te, with Te at 0.25 Å and In at 3.07 Å beneath it as cut"}, "method": {"name": "r²SCAN+rVV10 on a slab", "program": "dft", "known_error": "In our r²SCAN tests, work functions were 0.2 eV too low on average and up to 0.7 (37 faces of 16 crystals), and five elements' mean surface energies within 21% of measurement; compounds' are untested."}, "notes": ["The surface stress is rough: in our test on one face of a metal, it went from 0.8 to 1.9 N/m with the mesh and the thickness.", "Layers, chains or molecules can stay where the learned potential left them, with forces under the limit, so the outer atoms' moves are unsure.", "The cut breaks no bond between nearest neighbours.", "The slab is bare and stoichiometric. A learned potential (PET-OMat) chose its cut and starting positions, from which r²SCAN+rVV10 relaxed it. A reconstruction may have been missed, and no other thickness was tried.", "The values leave out spin–orbit coupling."], "structure": {"cell": {"a": 4.406, "b": 4.289, "c": 12.587, "beta": 90.52}, "sites": [["In", "2e", 0.1025, 0.25, 0.117], ["Te", "2e", 0.2194, 0.25, 0.3411], ["Te", "2e", 0.2811, 0.25, 0.6391], ["Se", "2e", 0.2726, 0.25, 0.915]], "relaxed_in": "r²SCAN+rVV10", "starting_structure": "a calculated one from the Alexandria database", "slab": {"atoms": 8, "thickness_A": 12.6, "surface_cell": {"a": 4.29, "b": 4.41, "gamma": 90.0}}}, "values": {"surface_energy_J_per_m2": 0.21, "cleavage_energy_meV_per_A2": 25.9, "work_function_eV": 4.83, "tensile_surface_stress_averaged_over_directions_N_per_m": 0.1, "outer_atoms_move_out_from_slab_middle_A": {"Te": 0.0}}, "ground_state": {"method": "r²SCAN+rVV10", "program": "dft", "energy_above_hull_meV_per_atom": 85, "magnetic_order": "none"}, "run_times": {"this_property": ["The learned potential PET-OMat, first guess at the structure, which DFT may not use (8 atoms): 7 s on 4 vCPUs (AMD EPYC).", "The learned potential PET-OMat, screening and relaxations of candidate slabs, 3 runs (at most 112 atoms): from 47 s (1 face) to 4.2 min (14 faces) on 16 vCPUs, summing to 5.9 min.", "r²SCAN+rVV10 relaxation in a fixed cell, 4 runs (cell with vacuum): from 13 s (8 atoms, 81 k-points, 5 steps) to 99 s (24 atoms, 27 k-points, 10 steps) on 16 vCPUs (AMD EPYC), summing to 4.1 min.", "r²SCAN+rVV10 single point, 7 runs: from 9 s (8 atoms, 169 k-points, cell with vacuum) to 40 s (24 atoms, 65 k-points, cell with vacuum) on 16 vCPUs (AMD EPYC), summing to 3.1 min.", "Together these used 3.5 vCPU-hours.", "These runs were for 4 cuts of its faces together."]}}